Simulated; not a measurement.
{"material": "amorphous SiO₂/largely crystalline HfO₂ with an oxide layer of 50% La and 50% Nb", "family": "dipole layers between amorphous silica and largely crystalline hafnia", "design": {"dopant": "La", "codopant": "Nb", "share": 50}, "added_cations_1e14_per_cm2": {"La": 3.63, "Nb": 3.63}, "method": "Learned potentials made this structure. NEP89 quenched the two films, and PET-MAD relaxed them, and then, with every mass set to 25 u, melted the middle of the stack at 5000 K, held it at 3200 K for 4.5 ps, cooled it to 1400 K in 9 ps and then to 100 K, and relaxed it. r²SCAN at 500 eV (PAW, Γ point, dipole correction) then relaxed it for up to 12 steps, towards 0.12 eV/Å. Atoms tagged 0 stayed where the potentials put them, and those tagged 2 moved as one body. The undoped stacks' and crystalline oxides' values were calculated beforehand in the DFT code, with the same PAW files. A threshold shift is the vacuum step of a blank, which is the same stack with a layer of HfO₂, less this stack's.", "check_against_measurements": "This method missed its check: for six elements, differences between mean shifts were 0.32 V off, where 0.25 was allowed and predicting no change gives 0.44. That supports a large change's direction, and not its size. The other quantities are unchecked. No measured shift was compared for Nb.", "limits": "There is no silicon channel, gate metal or fixed charge, and the layer was put at the interface by hand. The potentials have no explicit long-range electrostatics. PET-MAD's energies favour large dipoles more than r²SCAN's do, so it probably exaggerates differences between layers. The slab's free faces can set its gap. The melt's height is fixed by an assumed volume for each oxide, which the added thickness mostly repeats.", "note": "This is one small glass. Its step scatters from glass to glass by 0.6 to 1.2 V, depending on the layer, so only the mean of many is a prediction. A state's shares are as the DFT code divides it among the atoms, and another division would give other shares.", "zero_of_the_shifts": "The blank only adds HfO₂ to HfO₂, which should shift nothing, yet its vacuum step lies 0.26 ± 0.05 V from that of the stack with no layer, for an unknown cause. So the zero of these shifts is unsure by about that much, and those from the blank were mostly more negative than the measured ones.", "threshold_shift_of_all_cells_V": {"mean": -0.347, "standard_error": 0.067, "cells": 127, "mean_from_the_stack_with_no_layer": -0.077}, "r2SCAN": {"vacuum_step_hafnia_less_silica_eV": -1.843, "slab_gap_eV": 3.901, "highest_filled_state_shares": {"O": 0.94, "Si": 0.03, "Hf": 0.0, "Nb": 0.0, "La": 0.02}, "lowest_empty_state_shares": {"O": 0.32, "Si": 0.01, "Hf": 0.04, "Nb": 0.59, "La": 0.03}, "threshold_shift_V": 0.255, "largest_force_left_eV_per_angstrom": 0.089, "dopants": {"La": {"effective_coordination_number": 4.34, "oxygen_bond_angstrom": 2.382, "share_of_its_oxygens_on_Si": 0.38, "share_of_its_oxygens_on_Hf": 0.19}, "Nb": {"effective_coordination_number": 4.51, "oxygen_bond_angstrom": 1.898, "share_of_its_oxygens_on_Si": 0.06, "share_of_its_oxygens_on_Hf": 0.47}}, "Si_O_Si_bridges": 45, "oxygens_on_one_Si": 6, "O_O_bonds": 0}, "structure_from_the_learned_potentials": {"cell_angstrom": [10.5, 10.5, 30.0], "elements": "O Si O O Si O O O O O O O Si Si O O Si Si O O Si O O O O O O Si Si O Si Si O Si Si Si O Si O O O Si Si O O O O O Si Si O O Si Si O O O O O O Si O O O O Si O O O O Si O O O O Hf O O Hf O O O O O O O Hf O O O O O O Hf O O O O Hf O O O Hf Hf O O Hf Hf O O O O O O O O Hf O Hf O Hf Hf O Hf O Hf O Hf O Hf Hf O Hf O O Hf O Hf Hf O O Hf O Hf O Nb Nb O O La O O La O O O La O O O O La O O Nb O O Nb", "tags": "111010100010011100000100100111111011000101011111000100100001010010110010122222112211112221212122112212111122211111121222122221212111212122211211111111111111111111111111", "positions_angstrom": [[2.386, 5.284, 10.332], [1.807, 8.003, 12.108], [0.001, 1.638, 10.741], [10.174, 3.996, 5.399], [4.515, 3.939, 12.37], [6.128, 1.006, 5.877], [5.691, 1.189, 10.443], [4.032, 7.667, 8.5], [0.287, 7.834, 7.715], [8.171, 8.088, 8.064], [4.351, 2.715, 13.373], [9.475, 1.37, 5.79], [5.433, 10.312, 6.771], [3.184, 4.019, 9.68], [9.806, 8.67, 10.048], [8.951, 0.008, 11.857], [9.619, 8.668, 8.464], [2.504, 10.096, 7.032], [2.319, 4.42, 5.777], [2.261, 8.677, 6.23], [0.765, 8.012, 6.17], [7.036, 6.91, 10.211], [1.303, 0.606, 6.66], [10.314, 9.224, 5.559], [8.581, 7.954, 12.227], [5.412, 8.695, 6.453], [7.575, 3.194, 5.701], [1.958, 5.176, 11.911], [5.403, 10.315, 11.296], [4.416, 3.728, 10.726], [7.068, 7.845, 11.534], [8.911, 1.446, 11.095], [10.22, 4.118, 9.962], [4.936, 7.294, 7.196], [6.191, 5.966, 13.725], [0.735, 3.047, 10.632], [6.409, 2.52, 8.003], [6.594, 1.3, 9.064], [6.242, 6.45, 7.643], [2.103, 2.796, 9.795], [8.523, 5.543, 8.623], [9.614, 9.082, 11.589], [10.264, 0.127, 6.444], [8.094, 1.344, 9.682], [1.058, 3.804, 12.062], [5.115, 10.405, 12.865], [6.137, 7.32, 12.763], [6.7, 9.327, 11.079], [9.132, 2.937, 6.107], [0.816, 5.0, 6.031], [6.099, 10.469, 8.254], [2.214, 8.03, 10.531], [6.217, 2.586, 6.378], [9.75, 4.507, 8.496], [1.179, 6.502, 12.346], [9.269, 3.171, 7.711], [0.504, 5.069, 7.629], [4.152, 6.164, 6.319], [0.719, 6.55, 5.467], [4.254, 9.497, 10.518], [3.755, 4.588, 6.55], [3.323, 5.013, 12.746], [2.544, 9.824, 8.625], [3.454, 4.271, 8.114], [0.507, 8.96, 12.368], [7.463, 6.754, 8.636], [5.922, 4.688, 12.76], [8.449, 2.596, 12.097], [3.888, 0.28, 6.63], [4.923, 3.544, 6.051], [3.284, 8.713, 9.535], [9.679, 10.195, 7.906], [7.278, 1.981, 15.096], [2.709, 2.393, 22.581], [10.483, 2.385, 22.776], [4.113, 7.635, 23.071], [2.741, 0.636, 24.532], [7.993, 0.637, 24.533], [10.237, 4.325, 19.312], [10.447, 5.506, 14.728], [10.477, 5.882, 22.78], [7.987, 4.136, 24.547], [8.923, 9.261, 18.866], [6.463, 2.409, 18.82], [3.869, 2.356, 18.85], [6.092, 5.958, 19.072], [9.36, 4.132, 23.072], [2.737, 4.134, 24.542], [0.302, 0.63, 24.591], [0.109, 2.062, 14.832], [2.7, 5.879, 22.584], [2.776, 0.49, 15.214], [7.95, 5.879, 22.586], [7.565, 5.933, 20.521], [7.96, 2.395, 22.586], [10.483, 9.38, 22.772], [6.586, 0.67, 20.63], [3.548, 7.614, 20.738], [1.45, 2.384, 24.164], [7.99, 7.633, 24.537], [1.443, 3.908, 20.313], [5.548, 7.639, 24.601], [5.082, 7.789, 19.146], [10.141, 0.456, 18.956], [9.443, 2.446, 19.17], [9.083, 4.208, 21.001], [4.113, 4.136, 23.071], [6.702, 2.388, 24.168], [5.229, 9.384, 22.78], [3.597, 5.691, 18.656], [9.11, 0.533, 20.869], [10.322, 7.098, 16.949], [9.048, 7.616, 20.89], [3.948, 4.144, 20.866], [6.449, 7.717, 20.774], [0.298, 7.633, 24.596], [5.244, 4.076, 19.074], [5.553, 0.636, 24.594], [9.365, 7.631, 23.068], [5.546, 4.136, 24.6], [7.669, 9.373, 20.482], [4.119, 0.638, 23.068], [2.738, 7.632, 24.539], [6.697, 5.885, 24.172], [5.234, 2.388, 22.778], [7.796, 2.381, 20.444], [5.226, 5.887, 22.785], [2.498, 9.586, 20.41], [2.707, 9.383, 22.583], [2.621, 5.725, 20.402], [10.043, 7.571, 18.926], [8.687, 0.715, 17.336], [1.449, 9.38, 24.164], [8.849, 5.825, 18.944], [7.959, 9.383, 22.584], [2.685, 2.346, 20.47], [0.295, 4.131, 24.598], [9.37, 0.632, 23.066], [6.7, 9.384, 24.166], [3.898, 0.661, 20.929], [0.932, 0.827, 17.444], [1.446, 5.88, 24.168], [6.62, 4.085, 20.653], [5.234, 0.669, 19.06], [5.102, 4.313, 16.975], [7.263, 0.526, 16.224], [0.912, 0.599, 15.599], [0.87, 6.231, 19.662], [1.371, 0.88, 20.2], [4.152, 2.5, 15.566], [7.293, 9.374, 15.334], [2.456, 6.923, 16.256], [8.871, 3.468, 14.078], [0.318, 4.33, 17.389], [7.638, 5.8, 14.4], [4.924, 7.535, 17.125], [4.417, 9.127, 14.551], [6.308, 9.382, 18.871], [3.794, 9.546, 18.937], [5.459, 0.689, 16.912], [4.986, 6.238, 14.799], [9.095, 7.746, 14.952], [2.942, 8.339, 13.157], [2.674, 4.474, 15.917], [4.101, 5.944, 16.526], [10.477, 9.584, 15.177], [0.894, 9.038, 19.389], [1.024, 5.558, 16.191]]}, "structure_after_r2SCAN": {"cell_angstrom": [10.5, 10.5, 30.0], "elements": "O Si O O Si O O O O O O O Si Si O O Si Si O O Si O O O O O O Si Si O Si Si O Si Si Si O Si O O O Si Si O O O O O Si Si O O Si Si O O O O O O Si O O O O Si O O O O Si O O O O Hf O O Hf O O O O O O O Hf O O O O O O Hf O O O O Hf O O O Hf Hf O O Hf Hf O O O O O O O O Hf O Hf O Hf Hf O Hf O Hf O Hf O Hf Hf O Hf O O Hf O Hf Hf O O Hf O Hf O Nb Nb O O La O O La O O O La O O O O La O O Nb O O Nb", "tags": "111010100010011100000100100111111011000101011111000100100001010010110010122222112211112221212122112212111122211111121222122221212111212122211211111111111111111111111111", "positions_angstrom": [[2.349, 5.234, 10.293], [1.831, 7.929, 12.074], [0.016, 1.583, 10.67], [10.174, 3.996, 5.399], [4.595, 3.911, 12.17], [6.128, 1.006, 5.877], [5.707, 1.2, 10.455], [4.032, 7.667, 8.5], [0.287, 7.834, 7.715], [8.171, 8.088, 8.064], [4.487, 2.629, 13.085], [9.475, 1.37, 5.79], [5.433, 10.312, 6.771], [3.156, 3.986, 9.634], [9.854, 8.647, 10.036], [8.994, -0.021, 11.836], [9.619, 8.668, 8.464], [2.504, 10.096, 7.032], [2.319, 4.42, 5.777], [2.261, 8.677, 6.23], [0.765, 8.012, 6.17], [7.013, 6.915, 10.194], [1.303, 0.606, 6.66], [10.314, 9.224, 5.559], [8.598, 7.925, 12.162], [5.412, 8.695, 6.453], [7.575, 3.194, 5.701], [1.975, 5.098, 11.875], [5.408, 10.328, 11.31], [4.467, 3.727, 10.551], [7.075, 7.865, 11.494], [8.934, 1.393, 11.025], [10.23, 4.091, 9.953], [4.936, 7.294, 7.196], [6.261, 5.862, 13.534], [0.743, 2.996, 10.59], [6.409, 2.52, 8.003], [6.594, 1.3, 9.064], [6.242, 6.45, 7.643], [2.108, 2.745, 9.752], [8.523, 5.543, 8.623], [9.651, 9.056, 11.564], [10.264, 0.127, 6.444], [8.108, 1.27, 9.631], [1.089, 3.72, 12.033], [5.143, 10.366, 12.889], [6.159, 7.299, 12.715], [6.713, 9.35, 11.068], [9.132, 2.937, 6.107], [0.816, 5.0, 6.031], [6.099, 10.469, 8.254], [2.235, 7.999, 10.507], [6.217, 2.586, 6.378], [9.75, 4.507, 8.496], [1.205, 6.431, 12.318], [9.269, 3.171, 7.711], [0.504, 5.069, 7.629], [4.152, 6.164, 6.319], [0.719, 6.55, 5.467], [4.263, 9.508, 10.52], [3.755, 4.588, 6.55], [3.387, 4.935, 12.631], [2.544, 9.824, 8.625], [3.454, 4.271, 8.114], [0.527, 8.884, 12.364], [7.463, 6.754, 8.636], [6.012, 4.663, 12.485], [8.451, 2.558, 11.99], [3.888, 0.28, 6.63], [4.923, 3.544, 6.051], [3.296, 8.72, 9.531], [9.679, 10.195, 7.906], [7.212, 1.809, 14.935], [2.714, 2.061, 22.239], [10.488, 2.053, 22.434], [4.118, 7.303, 22.73], [2.746, 0.304, 24.19], [7.998, 0.305, 24.191], [10.265, 4.0, 18.975], [10.515, 5.228, 14.438], [10.482, 5.55, 22.438], [7.992, 3.804, 24.205], [8.957, 8.924, 18.527], [6.508, 2.064, 18.462], [3.911, 2.026, 18.521], [6.121, 5.628, 18.752], [9.365, 3.8, 22.73], [2.742, 3.802, 24.2], [0.308, 0.298, 24.249], [0.094, 1.833, 14.612], [2.706, 5.547, 22.242], [2.828, 0.332, 15.0], [7.956, 5.548, 22.244], [7.598, 5.597, 20.177], [7.965, 2.064, 22.244], [10.489, 9.048, 22.431], [6.616, 0.343, 20.299], [3.576, 7.283, 20.421], [1.456, 2.052, 23.822], [7.995, 7.301, 24.195], [1.484, 3.572, 19.939], [5.554, 7.308, 24.259], [5.115, 7.463, 18.844], [10.191, 0.129, 18.648], [9.487, 2.125, 18.878], [9.1, 3.895, 20.667], [4.118, 3.804, 22.729], [6.707, 2.056, 23.826], [5.235, 9.052, 22.438], [3.634, 5.367, 18.353], [9.133, 0.196, 20.54], [10.389, 6.763, 16.662], [9.078, 7.287, 20.561], [3.971, 3.804, 20.543], [6.484, 7.386, 20.453], [0.304, 7.301, 24.254], [5.277, 3.734, 18.752], [5.558, 0.304, 24.252], [9.37, 7.299, 22.727], [5.551, 3.804, 24.258], [7.704, 9.041, 20.139], [4.124, 0.306, 22.726], [2.743, 7.301, 24.197], [6.702, 5.553, 23.83], [5.239, 2.056, 22.437], [7.825, 2.048, 20.097], [5.232, 5.556, 22.443], [2.527, 9.251, 20.074], [2.713, 9.051, 22.241], [2.642, 5.386, 20.079], [10.087, 7.247, 18.608], [8.755, 0.436, 17.063], [1.455, 9.048, 23.822], [8.879, 5.499, 18.607], [7.965, 9.051, 22.242], [2.707, 2.008, 20.125], [0.301, 3.8, 24.256], [9.375, 0.3, 22.724], [6.705, 9.053, 23.824], [3.933, 0.33, 20.591], [1.012, 0.677, 17.241], [1.451, 5.548, 23.826], [6.646, 3.742, 20.313], [5.258, 0.329, 18.746], [5.163, 4.011, 16.686], [7.321, 0.282, 15.962], [0.974, 0.428, 15.395], [0.894, 5.904, 19.372], [1.4, 0.531, 19.934], [4.346, 2.204, 15.22], [7.397, 9.173, 15.032], [2.482, 6.621, 16.063], [8.879, 3.326, 13.991], [0.354, 3.995, 17.063], [7.695, 5.673, 14.224], [4.956, 7.255, 16.842], [4.502, 8.922, 14.508], [6.34, 9.053, 18.552], [3.821, 9.22, 18.61], [5.483, 0.293, 16.588], [5.029, 5.986, 14.587], [9.232, 7.541, 14.708], [2.973, 8.224, 13.122], [2.75, 4.193, 15.608], [4.128, 5.635, 16.264], [10.574, 9.369, 15.092], [0.938, 8.72, 19.035], [1.09, 5.237, 15.896]]}, "run_times": ["melt and quench of 2 cells with the learned potential PET-MAD, 64 runs (168 atoms): 2,417 to 5,120 s each on 4 vCPUs (AMD EPYC, Intel Xeon).", "r²SCAN relaxation, 127 runs (168 atoms): 125 to 1,059 s each on 16 vCPUs (AMD EPYC, Intel Xeon).", "HSE06 single point, 4 runs (168 atoms): 414 to 1,059 s each on 16 vCPUs (AMD EPYC, Intel Xeon)."]}